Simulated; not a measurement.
{"material": "amorphous SiO₂/largely crystalline HfO₂ with an oxide layer of 75% Nb and 25% Sc", "family": "dipole layers between amorphous silica and largely crystalline hafnia", "design": {"dopant": "Sc", "codopant": "Nb", "share": 75}, "added_cations_1e14_per_cm2": {"Nb": 5.44, "Sc": 1.81}, "method": "Learned potentials made this structure. NEP89 quenched the two films, and PET-MAD relaxed them, and then, with every mass set to 25 u, melted the middle of the stack at 5000 K, held it at 3200 K for 4.5 ps, cooled it to 1400 K in 9 ps and then to 100 K, and relaxed it. r²SCAN at 500 eV (PAW, Γ point, dipole correction) then relaxed it for up to 12 steps, towards 0.12 eV/Å. Atoms tagged 0 stayed where the potentials put them, and those tagged 2 moved as one body. The undoped stacks' and crystalline oxides' values were calculated beforehand in the DFT code, with the same PAW files. A threshold shift is the vacuum step of a blank, which is the same stack with a layer of HfO₂, less this stack's.", "check_against_measurements": "This method missed its check: for six elements, differences between mean shifts were 0.32 V off, where 0.25 was allowed and predicting no change gives 0.44. That supports a large change's direction, and not its size. The other quantities are unchecked. No measured shift was compared for Nb. Measured with Sc alone, in other stacks: −0.05 V for a whole film of its oxide, with fixed charge taken out (Adachi et al., ECS Transactions 11(4), 157, 2007).", "limits": "There is no silicon channel, gate metal or fixed charge, and the layer was put at the interface by hand. The potentials have no explicit long-range electrostatics. PET-MAD's energies favour large dipoles more than r²SCAN's do, so it probably exaggerates differences between layers. The slab's free faces can set its gap. The melt's height is fixed by an assumed volume for each oxide, which the added thickness mostly repeats.", "note": "This is one small glass. Its step scatters from glass to glass by 0.6 to 1.2 V, depending on the layer, so only the mean of many is a prediction. A state's shares are as the DFT code divides it among the atoms, and another division would give other shares.", "zero_of_the_shifts": "The blank only adds HfO₂ to HfO₂, which should shift nothing, yet its vacuum step lies 0.26 ± 0.05 V from that of the stack with no layer, for an unknown cause. So the zero of these shifts is unsure by about that much, and those from the blank were mostly more negative than the measured ones. This layer's mean shift is negative from the blank and positive from the stack with no layer, so the calculation doesn't show which way it moves a threshold.", "threshold_shift_of_all_cells_V": {"mean": -0.205, "standard_error": 0.066, "cells": 126, "mean_from_the_stack_with_no_layer": 0.056}, "r2SCAN": {"vacuum_step_hafnia_less_silica_eV": -2.043, "slab_gap_eV": 3.13, "highest_filled_state_shares": {"Si": 0.01, "O": 0.94, "Hf": 0.02, "Nb": 0.01, "Sc": 0.01}, "lowest_empty_state_shares": {"Si": 0.0, "O": 0.3, "Hf": 0.05, "Nb": 0.64, "Sc": 0.0}, "threshold_shift_V": 0.111, "largest_force_left_eV_per_angstrom": 0.064, "dopants": {"Nb": {"effective_coordination_number": 5.27, "oxygen_bond_angstrom": 1.959, "share_of_its_oxygens_on_Si": 0.19, "share_of_its_oxygens_on_Hf": 0.65}, "Sc": {"effective_coordination_number": 4.51, "oxygen_bond_angstrom": 2.041, "share_of_its_oxygens_on_Si": 0.4, "share_of_its_oxygens_on_Hf": 0.5}}, "Si_O_Si_bridges": 44, "oxygens_on_one_Si": 9, "O_O_bonds": 0}, "structure_from_the_learned_potentials": {"cell_angstrom": [10.5, 10.5, 30.0], "elements": "Si O O O O Si Si O O O Si O Si O O Si Si O Si Si O O O O O O O Si O O Si O O O O O O O Si O Si Si O O Si O Si O O O O Si O O O O Si O O O Si O O Si O O Si O O Si Si Si O Hf Hf O O O O O O O O Hf O Hf O O O O O Hf O Hf O Hf O O O O O Hf Hf O O Hf Hf O O O O O Hf Hf O O O O Hf Hf O O O O Hf Hf O O O O Hf Hf O O Hf Hf O Hf Hf O O O Hf O Nb Nb O O O Nb O O O O Nb O Nb O Nb O Sc O O O O O Sc O O O", "tags": "00000101101101110010101010110010110000110110010101101101111000011010010022122212111111222121212112212111221211122211112212211211122222211221221111111111111111111111111111", "positions_angstrom": [[2.89, 8.423, 6.074], [7.888, 6.806, 6.422], [8.286, 2.009, 7.4], [9.665, 8.575, 5.926], [4.387, 8.602, 5.498], [1.755, 4.769, 14.07], [6.776, 9.222, 8.955], [4.243, 3.413, 10.066], [0.41, 4.416, 13.161], [8.072, 8.752, 8.091], [0.718, 8.445, 11.2], [10.079, 4.531, 10.605], [1.938, 3.24, 7.141], [7.294, 10.494, 9.797], [6.494, 7.009, 15.199], [9.48, 5.964, 10.148], [1.843, 8.073, 8.615], [3.144, 2.26, 6.661], [8.462, 7.495, 12.505], [1.388, 6.0, 6.616], [6.234, 2.048, 10.848], [4.971, 0.527, 5.909], [8.893, 9.215, 17.134], [1.742, 9.541, 5.716], [8.424, 6.33, 11.361], [8.966, 5.626, 8.61], [0.019, 7.204, 10.287], [7.209, 2.641, 16.255], [0.643, 9.047, 8.074], [0.4, 2.81, 6.837], [0.633, 1.115, 10.316], [2.182, 4.626, 6.378], [4.298, 7.822, 12.218], [2.477, 3.255, 14.149], [7.006, 9.18, 5.664], [5.868, 2.868, 6.353], [1.496, 6.551, 8.147], [10.315, 5.756, 6.318], [2.989, 7.54, 13.202], [6.067, 8.233, 10.08], [8.16, 8.385, 6.497], [6.824, 0.599, 11.247], [8.056, 0.685, 12.258], [10.125, 0.452, 6.446], [8.85, 5.644, 6.987], [2.22, 1.475, 10.188], [0.329, 9.528, 6.536], [2.057, 8.446, 10.149], [4.987, 1.571, 8.412], [0.06, 2.139, 11.52], [2.681, 5.927, 13.375], [9.874, 1.693, 7.418], [0.437, 10.185, 11.076], [9.632, 8.598, 12.134], [2.157, 7.042, 5.638], [6.955, 8.086, 12.536], [5.656, 8.519, 11.658], [2.031, 3.857, 11.291], [4.915, 7.568, 17.275], [5.635, 9.435, 7.828], [4.702, 1.822, 6.82], [6.578, 3.609, 8.714], [3.113, 8.473, 7.691], [0.462, 3.753, 11.687], [1.608, 8.167, 12.569], [1.97, 3.516, 8.726], [2.69, 3.048, 10.075], [10.328, 1.296, 8.903], [8.047, 4.34, 6.523], [5.55, 2.644, 9.524], [7.188, 3.207, 7.245], [5.518, 9.542, 6.215], [3.423, 2.118, 22.674], [10.422, 0.647, 24.067], [1.659, 7.492, 19.254], [6.918, 2.117, 22.678], [5.167, 4.605, 24.444], [5.173, 7.046, 24.495], [1.612, 0.815, 20.478], [5.174, 9.854, 24.44], [3.491, 1.328, 18.945], [4.467, 5.096, 16.209], [3.422, 6.33, 19.002], [3.418, 10.268, 20.377], [10.429, 6.331, 18.773], [10.313, 4.903, 20.33], [10.419, 4.645, 22.487], [10.417, 7.369, 22.682], [10.427, 9.896, 22.483], [3.342, 8.882, 18.879], [1.675, 9.851, 24.438], [3.15, 8.792, 16.554], [3.42, 4.646, 22.488], [1.644, 2.301, 18.99], [10.42, 2.12, 22.681], [6.838, 4.84, 20.317], [1.992, 7.311, 17.202], [3.42, 7.366, 22.684], [8.668, 4.605, 24.442], [1.578, 5.999, 20.657], [6.924, 7.364, 22.675], [10.112, 0.211, 16.466], [3.332, 4.838, 20.393], [0.423, 1.158, 14.51], [1.674, 1.793, 24.49], [3.423, 0.647, 24.065], [5.402, 2.016, 19.095], [8.666, 7.049, 24.502], [4.602, 10.254, 16.923], [8.765, 8.743, 20.749], [8.658, 3.573, 20.84], [3.426, 9.891, 22.483], [6.921, 5.899, 24.071], [8.669, 3.235, 22.969], [5.055, 3.475, 20.64], [0.01, 8.751, 18.916], [9.206, 9.798, 14.791], [10.393, 0.9, 18.512], [6.919, 0.649, 24.069], [8.67, 8.485, 22.966], [5.12, 8.734, 20.764], [1.668, 4.601, 24.443], [8.674, 9.858, 24.434], [6.196, 5.832, 18.539], [8.711, 2.176, 19.11], [1.67, 8.482, 22.966], [10.369, 3.471, 18.919], [5.271, 0.689, 20.631], [8.774, 0.804, 20.627], [5.168, 1.798, 24.497], [5.169, 3.237, 22.969], [5.173, 8.483, 22.968], [1.664, 7.044, 24.496], [6.921, 9.895, 22.486], [10.416, 5.897, 24.072], [7.009, 9.968, 20.372], [1.697, 3.46, 20.81], [1.671, 3.235, 22.967], [3.417, 5.897, 24.074], [1.69, 8.8, 20.868], [8.668, 1.798, 24.496], [6.921, 4.642, 22.487], [10.44, 10.154, 20.388], [5.178, 6.079, 20.706], [5.481, 0.568, 15.538], [2.119, 1.69, 15.121], [2.863, 3.936, 18.586], [7.04, 0.793, 18.864], [3.276, 8.212, 14.659], [8.008, 8.288, 15.518], [6.587, 9.573, 15.233], [5.606, 10.153, 11.816], [7.181, 4.252, 16.204], [5.768, 2.08, 16.97], [6.095, 5.841, 16.555], [6.875, 1.831, 14.884], [8.894, 7.604, 18.766], [8.459, 6.089, 20.109], [5.103, 7.444, 19.206], [1.435, 5.092, 15.592], [9.706, 0.093, 12.972], [8.586, 1.988, 16.903], [7.018, 3.362, 18.928], [1.545, 10.106, 16.358], [3.822, 0.859, 14.637], [1.749, 2.25, 16.798], [2.688, 5.354, 17.051], [8.155, 6.952, 17.093], [6.961, 8.322, 19.08], [8.787, 7.239, 14.097]]}, "structure_after_r2SCAN": {"cell_angstrom": [10.5, 10.5, 30.0], "elements": "Si O O O O Si Si O O O Si O Si O O Si Si O Si Si O O O O O O O Si O O Si O O O O O O O Si O Si Si O O Si O Si O O O O Si O O O O Si O O O Si O O Si O O Si O O Si Si Si O Hf Hf O O O O O O O O Hf O Hf O O O O O Hf O Hf O Hf O O O O O Hf Hf O O Hf Hf O O O O O Hf Hf O O O O Hf Hf O O O O Hf Hf O O O O Hf Hf O O Hf Hf O Hf Hf O O O Hf O Nb Nb O O O Nb O O O O Nb O Nb O Nb O Sc O O O O O Sc O O O", "tags": "00000101101101110010101010110010110000110110010101101101111000011010010022122212111111222121212112212111221211122211112212211211122222211221221111111111111111111111111111", "positions_angstrom": [[2.89, 8.423, 6.074], [7.888, 6.806, 6.422], [8.286, 2.009, 7.4], [9.665, 8.575, 5.926], [4.387, 8.602, 5.498], [1.679, 4.675, 13.915], [6.776, 9.222, 8.955], [4.222, 3.42, 10.058], [0.3, 4.384, 13.052], [8.072, 8.752, 8.091], [0.692, 8.356, 11.167], [10.003, 4.393, 10.519], [1.938, 3.24, 7.141], [7.256, 10.505, 9.784], [6.358, 6.831, 14.916], [9.476, 5.871, 10.131], [1.843, 8.073, 8.615], [3.144, 2.26, 6.661], [8.432, 7.403, 12.414], [1.388, 6.0, 6.616], [6.164, 2.036, 10.856], [4.971, 0.527, 5.909], [8.68, 9.052, 16.916], [1.742, 9.541, 5.716], [8.374, 6.239, 11.289], [8.966, 5.626, 8.61], [0.065, 7.052, 10.315], [7.031, 2.473, 15.936], [0.643, 9.047, 8.074], [0.4, 2.81, 6.837], [0.642, 1.05, 10.286], [2.182, 4.626, 6.378], [4.285, 7.721, 12.113], [2.337, 3.131, 13.983], [7.006, 9.18, 5.664], [5.868, 2.868, 6.353], [1.496, 6.551, 8.147], [10.315, 5.756, 6.318], [2.966, 7.417, 13.074], [6.088, 8.201, 10.05], [8.16, 8.385, 6.497], [6.755, 0.586, 11.226], [7.993, 0.668, 12.213], [10.125, 0.452, 6.446], [8.85, 5.644, 6.987], [2.226, 1.43, 10.164], [0.329, 9.528, 6.536], [2.043, 8.411, 10.148], [4.987, 1.571, 8.412], [0.042, 2.042, 11.494], [2.649, 5.807, 13.232], [9.874, 1.693, 7.418], [0.416, 10.11, 11.018], [9.591, 8.511, 12.03], [2.157, 7.042, 5.638], [6.951, 8.053, 12.488], [5.638, 8.467, 11.608], [1.972, 3.796, 11.265], [4.724, 7.374, 16.998], [5.635, 9.435, 7.828], [4.702, 1.822, 6.82], [6.578, 3.609, 8.714], [3.113, 8.473, 7.691], [0.396, 3.661, 11.616], [1.569, 8.083, 12.535], [1.97, 3.516, 8.726], [2.68, 3.013, 10.061], [10.328, 1.296, 8.903], [8.047, 4.34, 6.523], [5.533, 2.654, 9.516], [7.188, 3.207, 7.245], [5.518, 9.542, 6.215], [3.206, 1.931, 22.369], [10.205, 0.46, 23.762], [1.45, 7.318, 18.97], [6.702, 1.93, 22.373], [4.951, 4.418, 24.138], [4.957, 6.859, 24.189], [1.398, 0.647, 20.207], [4.958, 9.667, 24.135], [3.272, 1.151, 18.672], [4.339, 4.886, 15.9], [3.223, 6.174, 18.755], [3.208, 10.105, 20.093], [10.22, 6.166, 18.48], [10.095, 4.732, 20.027], [10.203, 4.458, 22.182], [10.2, 7.182, 22.376], [10.211, 9.709, 22.177], [3.165, 8.715, 18.609], [1.458, 9.664, 24.133], [2.988, 8.693, 16.358], [3.203, 4.459, 22.183], [1.444, 2.141, 18.723], [10.204, 1.933, 22.375], [6.633, 4.649, 20.011], [1.826, 7.188, 16.952], [3.204, 7.179, 22.379], [8.452, 4.418, 24.137], [1.364, 5.81, 20.355], [6.708, 7.178, 22.37], [9.922, 0.063, 16.225], [3.139, 4.663, 20.108], [0.224, 1.066, 14.332], [1.458, 1.606, 24.185], [3.206, 0.46, 23.76], [5.187, 1.832, 18.775], [8.45, 6.862, 24.196], [4.452, 10.154, 16.712], [8.566, 8.559, 20.428], [8.441, 3.392, 20.533], [3.21, 9.704, 22.178], [6.704, 5.712, 23.766], [8.452, 3.048, 22.664], [4.855, 3.292, 20.34], [-0.175, 8.593, 18.614], [9.044, 9.645, 14.593], [10.189, 0.739, 18.251], [6.703, 0.462, 23.764], [8.453, 8.298, 22.661], [4.902, 8.559, 20.478], [1.451, 4.414, 24.137], [8.458, 9.671, 24.129], [5.986, 5.639, 18.255], [8.497, 2.003, 18.82], [1.453, 8.295, 22.661], [10.16, 3.304, 18.63], [5.07, 0.515, 20.324], [8.552, 0.622, 20.333], [4.952, 1.611, 24.192], [4.953, 3.05, 22.664], [4.957, 8.296, 22.662], [1.448, 6.856, 24.191], [6.704, 9.708, 22.18], [10.199, 5.71, 23.767], [6.793, 9.804, 20.066], [1.494, 3.287, 20.516], [1.455, 3.048, 22.662], [3.201, 5.71, 23.769], [1.486, 8.631, 20.569], [8.452, 1.611, 24.191], [6.705, 4.456, 22.182], [10.236, 9.99, 20.093], [4.994, 5.91, 20.43], [5.29, 0.407, 15.26], [1.946, 1.548, 14.907], [2.71, 3.764, 18.314], [6.833, 0.614, 18.556], [3.269, 8.082, 14.517], [7.838, 8.144, 15.297], [6.416, 9.414, 15.034], [5.56, 10.1, 11.789], [7.038, 4.083, 15.888], [5.591, 1.93, 16.658], [5.951, 5.656, 16.262], [6.665, 1.66, 14.575], [8.708, 7.444, 18.488], [8.251, 5.91, 19.816], [4.913, 7.265, 18.926], [1.325, 5.003, 15.421], [9.638, 0.006, 12.827], [8.389, 1.802, 16.609], [6.808, 3.179, 18.62], [1.374, 9.991, 16.107], [3.604, 0.674, 14.392], [1.573, 2.118, 16.572], [2.618, 5.239, 16.822], [7.957, 6.773, 16.842], [6.737, 8.148, 18.799], [8.756, 7.072, 13.983]]}, "run_times": ["melt and quench of 2 cells with the learned potential PET-MAD, 64 runs (170 atoms): 2,147 to 6,907 s each on 4 vCPUs (AMD EPYC, Intel Xeon).", "r²SCAN relaxation, 126 runs (170 atoms): 148 to 974 s each on 16 vCPUs (AMD EPYC, Intel Xeon).", "HSE06 single point, 4 runs (170 atoms): 543 to 800 s each on 16 vCPUs (AMD EPYC, Intel Xeon)."]}